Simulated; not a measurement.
{"property": "binding of a point defect to a dislocation", "host": "SiC", "host_structure": "zinc-blende", "dislocation": "30° Shockley partial", "burgers_vector": "1/6⟨112⟩, 1.78 Å long", "line": "⟨110⟩", "glide_plane": "{111}", "core": "C core", "form": "glide set, with its core atoms paired along the line", "defect": "interstitial Ni", "series": ["Interstitials at the 30° Shockley partial (C core) in 3C-SiC, by defect", "Interstitial Ni at the dislocations of 3C-SiC, by dislocation"], "definition": "The defect's energy in the perfect crystal less that at its best place found at the core, each over the same cell without it, so that a positive value means attraction. The defect is defined by the atoms added and removed, and may take any shape. The main value has the Fermi level at the middle of each method's own gap, and on each side the charge that HSE06 makes stable there, among those found. The cores' own bands keep their filling.", "cell": "A periodic cell of 576 atoms, 12.3 Å long along the line, has two straight dislocations of opposite sign, joined by a ribbon of intrinsic stacking fault. Each lies 15 Å from the nearest other, and the cell was strained to cancel its mean stress, except along the line. The two cores are chemically unlike. One dislocation takes the defect.", "method": "Plane-wave PAW DFT in our DFT code, at 0 K, with no vibrations or spin–orbit coupling. Every run has a cutoff of 330 eV (the middle of its fade, and below the program's default for many elements) and Gaussian smearing of 0.01 eV. r²SCAN relaxed the structures, at its own lattice. The values in HSE06 and a dielectric-dependent r²SCAN hybrid (15.3% exact exchange, which is 1/ε∞ in r²SCAN) are single points on those. Each supercell's energy follows our DFT code's search for lower electronic states, magnetic ones included. The reference is a perfect supercell of 576 atoms with the same length along the line. Forces are under 0.02 eV/Å, at the k-point (¼, ¼, ¼). Charged cells have Kumagai and Oba's correction, with r²SCAN's static permittivity (a mean of 9.8), and the two cells are aligned by the potential at the atoms farthest from the cores. A charge counts only where our own test finds its carriers bound to the defect, and not spread through the cell or along a core. A carrier that only a hybrid's own relaxation would trap is missed.", "search": "At the core the learned potential PET-OMat made 96 relaxations, from unlike hollows and other places and from random leaps. At each charge of the main search another learned potential relaxed 76 starts. In 208 more in all, the interstitial had changed places with a near atom. DFT relaxed 22 structures: the lowest of those, and at other charges its own lowest. The perfect crystal was searched likewise, with 4 in DFT.", "known_errors": "This kind of calculation missed its small check against measurements. In Si, r²SCAN binds neutral O 44% and neutral B 90% more strongly than measured, and neutral Au 53% more weakly, though measurements average over sites. A weaker check of sites, mostly against images of nitride alloys, passed with 9 of 10: in eight cases in GaN, AlN and diamond (four from one experiment) r²SCAN puts the solute on the observed side of the core, as its size alone would, and in GaN it picks the dislocation that gathers more Al, but not the one that gathers more Mg. Binding energies in other hosts, and the charge levels, are unchecked. In 15 repeats, a cell with 1.8 times the atoms changed r²SCAN's binding by 0.025 eV (3%) on average, and by up to 0.08 eV (20%) for a charged dopant in GaAs. In 5, a longer line changed it by 0.016 eV (1%) on average. In 29 random cases, two searches from different seeds, one twice as wide and neither with exchanges of atoms, gave main values within 0.05 eV in 25. For a vacancy and an interstitial in SiC they differed by 0.6 and 0.7 eV (19 and 66%). In 6 cases the energy at some charge differed by over 0.1 eV, so the other charges and the levels are less sure. On 67 bindings in 14 semiconductors, r²SCAN in VASP differed by 0.024 eV (2%) on average, and at most by 0.18 eV (43%), for Cu in InP. That leaves out five in which VASP ended in another spin state, and those in which it gave no value. In 58 tests of r²SCAN, PBEsol and RPBE on small cells, these settings gave forces within 0.5% of those at 600 eV with the default cores.", "doubts": ["Some of these results are doubtful; see the notes after them."], "charge": {"at_the_core": 0, "in_the_perfect_crystal": 0}, "binding_energy_eV": {"r²SCAN": 1.79, "HSE06": 1.62, "dielectric-dependent r²SCAN hybrid": 1.82}, "agreement": "All find attraction. They span 0.20 eV, or 11% of their mean size.", "by_charge": {"+2": {"r²SCAN at the core": "changes the other dislocation's bonds, probably by passing carriers to it", "r²SCAN in the perfect crystal": "4 C + 6 Si at 1.93–2.32 Å, 2.0 μB, and metastable, as freeing carriers to a band gains 0.18 eV"}, "+1": {"r²SCAN at the core": "4 C + 4 Si at 1.91–2.38 Å, 1.0 μB", "r²SCAN in the perfect crystal": "4 C + 5 Si at 1.91–2.32 Å, 1.0 μB", "binding_eV": {"r²SCAN": 1.75, "HSE06": 1.48}}, "0": {"r²SCAN at the core": "4 C + 1 Si at 1.86–2.32 Å, 0.0 μB", "r²SCAN in the perfect crystal": "4 C + 6 Si at 1.98–2.26 Å, 0.0 μB", "binding_eV": {"r²SCAN": 1.79, "HSE06": 1.62}}, "−1": {"r²SCAN at the core": "3 C + 3 Si at 1.90–2.24 Å, 1.0 μB, but not stable while the clean core is neutral, so the core itself may hold these carriers", "r²SCAN in the perfect crystal": "not calculated"}, "−2": {"r²SCAN at the core": "3 C + 4 Si at 1.94–2.39 Å, 0.0 μB, but not stable while the clean core is neutral, so the core itself may hold these carriers", "r²SCAN in the perfect crystal": "not calculated"}}, "charge_levels": {"about": "Transitions between the charges that count, in eV above the perfect crystal's valence edge, so with no shallow, hydrogen-like ones. HSE06 has only the charges that r²SCAN makes stable, or nearly so, in or near its gap, at the core or in the crystal. The core's are given only within the window in which the clean core stays neutral, as judged by the clean array's bands and by opening a bond to trap two carriers.", "r²SCAN": {"crystal's_gap": 1.72, "in_the_perfect_crystal": {"+1/0": 0.23}, "window": [0.49, 1.72], "at_the_core": "none found", "binding_eV_with_the_Fermi_level_at_the_window's_ends": [1.79, 1.79]}, "HSE06": {"crystal's_gap": 2.23, "in_the_perfect_crystal": {"+1/0": 0.7}, "window": [0.53, 2.23], "at_the_core": {"+1/0": 0.57}, "binding_eV_with_the_Fermi_level_at_the_window's_ends": [1.48, 1.62]}}, "by_place": {"about": "r²SCAN's binding at each unlike place that it relaxed, with the charge 0 there and in the perfect crystal.", "columns": ["x from the core's middle (Å)", "y", "the clean site's volume (% over the crystal's)", "nearest atoms", "binding (eV)"], "rows": [[-1.2, 0.7, 4.0, "4 C + 1 Si at 1.86–2.32 Å", 1.79], [-0.3, 0.8, 0.3, "4 C + 3 Si at 1.93–2.30 Å", 1.64], [-0.4, -0.4, 3.9, "3 C + 3 Si at 1.90–2.25 Å", 1.39], [-0.4, 1.6, 4.8, "3 C + 4 Si at 1.95–2.42 Å", 0.85], [0.5, -0.9, 2.4, "3 C + 5 Si at 1.97–2.42 Å", 0.72], [-0.5, -0.6, 3.9, "4 C + 5 Si at 2.09–2.55 Å", 0.68]]}, "structures_in_r²SCAN": {"about": "Of the main states. Atoms are given in Å from the guest, with z along the line, and at the core y normal to {111}. The crystal's nearest neighbours are 1.89 Å apart. An interstitial's clean site is the six nearest atoms of the clean cell. A Löwdin charge depends on its basis, and suits only a comparison of the two places.", "clean_core": {"period_ang": 6.16, "in_6.16_ang_of_line": {"rings_of_3_4_5_or_7_atoms": {"5": 3}, "atoms_without_their_four_usual_neighbours": {"C bonded to 1 C and 3 Si": 2}}, "shortest_and_longest_bonds_ang": {"Si–C": [1.81, 1.98], "C–C": [1.74, 1.74]}, "least_and_greatest_bond_angle_deg": [89, 128]}, "at_the_core": {"ang_from_the_core's_middle": 1.4, "side": "away from the extra half-plane (stretched)", "clean_site's_Voronoi_volume_percent_over_the_crystal's": 4.0, "electron's_potential_energy_at_the_clean_site_over_the_far_atoms'_eV": -0.24, "nearest_atoms": "4 C + 1 Si at 1.86–2.32 Å", "host_atoms_that_moved_over_0.3_bonds": 2, "Lowdin_charge_e": 0.8, "moment_added_to_the_cell_muB": 0.0, "atoms": ["Ni 0.00 0.00 0.00", "C 1.00 -1.24 0.95", "C -1.45 -1.18 -0.48", "C -0.31 1.39 -1.40", "Si -0.51 -0.61 -2.00", "C -0.19 1.39 1.85", "Si 0.04 -0.52 2.27", "Si -1.23 2.02 0.19", "Si 2.66 -0.49 0.71", "Si 1.55 2.02 -1.17", "C 2.47 1.40 0.47", "Si -3.14 -0.47 -0.13", "Si 1.58 2.06 1.98", "C 1.07 -1.28 -2.80", "C -3.03 1.43 0.08", "Si 1.02 -3.06 0.99"]}, "in_the_perfect_crystal": {"nearest_atoms": "4 C + 6 Si at 1.98–2.26 Å", "host_atoms_that_moved_over_0.3_bonds": 0, "Lowdin_charge_e": 0.7, "moment_added_to_the_cell_muB": 0.0, "relaxation_volume_from_the_cell's_pressure_ang3": 8.5, "atoms": ["Ni 0.00 0.00 0.00", "C -0.94 0.66 -1.62", "C -0.94 0.66 1.62", "C 1.87 0.66 0.00", "C 0.00 -1.99 0.00", "Si 0.92 1.31 -1.60", "Si 0.92 1.31 1.60", "Si -0.92 -1.31 -1.60", "Si -0.93 -1.31 1.60", "Si 1.85 -1.31 0.00", "Si -1.85 1.31 0.00"]}}, "notes_on_the_results": {"doubts": ["Atoms over two bonds from the defect moved by up to 0.5 Å, so the core has shifted or been rebuilt, and the value holds for one defect in each 12 Å of line."]}, "run_times": ["r²SCAN relaxation of the host alone in the dipole's cell, with a search for lower electronic states, in our DFT code (576 atoms): 290 s on 16 vCPUs (AMD EPYC).", "a search of a defect's sites and shapes, with the learned potential PET-OMat, 2 runs (576 atoms): 353 to 566 s each on 16 vCPUs (AMD EPYC, Intel Xeon).", "r²SCAN relaxation of the defect in the dipole's cell, with a search for lower electronic states, in our DFT code, 22 runs (577 atoms): 26 to 100 s each on one H100.", "relaxations with a learned potential, and not DFT, 16 runs (577 atoms): 7 to 32 s each on one shared H100.", "r²SCAN relaxation of the host after the guest has left, in the dipole's cell, with a search for lower electronic states, in our DFT code, 5 runs (576 atoms): 20 to 29 s each on one H100.", "HSE06 single point of the defect in the dipole's cell, with a search for lower electronic states, in our DFT code, 4 runs (577 atoms): 41 to 64 s each on one H100.", "HSE06 single point of the host alone in the dipole's cell, with a search for lower electronic states, in our DFT code (576 atoms): 27 s on one H200.", "r²SCAN relaxation of carriers that the clean core traps, in the dipole's cell, with a search for lower electronic states, in our DFT code, 2 runs (576 atoms): 24 to 25 s each on one H100.", "HSE06 single point of carriers that the clean core traps, in the dipole's cell, with a search for lower electronic states, in our DFT code (576 atoms): 36 s on one H100.", "dielectric-dependent r²SCAN hybrid single point of the defect in the dipole's cell, with a search for lower electronic states, in our DFT code (577 atoms): 80 s on one H100.", "dielectric-dependent r²SCAN hybrid single point of the host alone in the dipole's cell, with a search for lower electronic states, in our DFT code (576 atoms): 38 s on one H200.", "r²SCAN relaxation of the host alone in the perfect supercell, with a search for lower electronic states, in our DFT code (576 atoms): 245 s on 16 vCPUs (AMD EPYC).", "r²SCAN relaxation of the defect in the perfect supercell, with a search for lower electronic states, in our DFT code, 4 runs (577 atoms): 22 to 64 s each on one H100.", "HSE06 single point of the defect in the perfect supercell, with a search for lower electronic states, in our DFT code, 3 runs (577 atoms): 41 to 115 s each on one H100.", "HSE06 single point of the host alone in the perfect supercell, with a search for lower electronic states, in our DFT code (576 atoms): 29 s on one H200.", "dielectric-dependent r²SCAN hybrid single point of the defect in the perfect supercell, with a search for lower electronic states, in our DFT code (577 atoms): 48 s on one H100.", "dielectric-dependent r²SCAN hybrid single point of the host alone in the perfect supercell, with a search for lower electronic states, in our DFT code (576 atoms): 36 s on one H200."]}